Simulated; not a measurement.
{"formula": "Ag2H2P2O7", "space_group": "Fddd", "property": "electric field gradients and quadrupole couplings", "method": {"name": "r²SCAN", "program": "dft", "known_error": "In our tests on 74 crystals, 83 quadrupole couplings of various elements lay typically 10% from the measured ones, and within 25% four times in five, though small ones can be far off."}, "notes": ["The gradients are for atoms at rest. Vzz is the tensor's principal value of largest size. A coupling is the size of eQVzz/h, for the isotope's tabulated quadrupole moment Q (Stone, IAEA, INDC(NDS)-0833, 2021). A site's number counts its element's sites in the structure's order.", "Our tests had no ²H. Where water or a CH₃, NH₃ or NH₄ group turns, a measured coupling is an average, and can be far smaller.", "The remaining notes are on the crystal's structure and ground state.", "r²SCAN puts Cu's and Ag's filled d levels too high, so such a compound's gap is typically 0.8 to 1.5 eV too narrow, and can close."], "caution": "Some of these results are doubtful; see the notes after them.", "structure": {"origin_choice": 2, "cell": {"a": 7.07, "b": 12.284, "c": 27.544}, "sites": [["Ag", "32h", 0.0225, 0.2668, 0.4236], ["H", "16f", 0.125, 0.4424, 0.125], ["H", "16g", 0.125, 0.125, 0.5102], ["P", "32h", 0.031, 0.0197, 0.3024], ["O", "16g", 0.125, 0.125, 0.2778], ["O", "32h", 0.0312, 0.0444, 0.7423], ["O", "32h", 0.075, 0.2862, 0.3341], ["O", "32h", 0.1081, 0.3088, 0.6682]], "relaxed_in": "r²SCAN", "starting_structure": "a measured one from the Crystallography Open Database"}, "values": {"sites": {"Ag": {"Vzz_1e21_V_per_m2": 3.66, "asymmetry": 0.95}, "H1": {"Vzz_1e21_V_per_m2": 0.52, "asymmetry": 0.47, "isotope": "2H", "quadrupole_coupling_size_MHz": 0.036, "highest_NQR_line_MHz": 0.031}, "H2": {"Vzz_1e21_V_per_m2": 0.56, "asymmetry": 0.55, "isotope": "2H", "quadrupole_coupling_size_MHz": 0.039, "highest_NQR_line_MHz": 0.035}, "P": {"Vzz_1e21_V_per_m2": 4.89, "asymmetry": 0.47}, "O1": {"Vzz_1e21_V_per_m2": 13.0, "asymmetry": 0.53, "Vzz_axis": "at 25° to its shortest bond (to P)", "isotope": "17O", "quadrupole_coupling_size_MHz": 8.06, "highest_NQR_line_MHz": 2.3}, "O2": {"Vzz_1e21_V_per_m2": 9.6, "asymmetry": 0.79, "Vzz_axis": "towards a neighbouring P", "isotope": "17O", "quadrupole_coupling_size_MHz": 5.94, "highest_NQR_line_MHz": 1.63}, "O3": {"Vzz_1e21_V_per_m2": 8.17, "asymmetry": 0.2, "Vzz_axis": "towards a neighbouring P", "isotope": "17O", "quadrupole_coupling_size_MHz": 5.06, "highest_NQR_line_MHz": 1.51}, "O4": {"Vzz_1e21_V_per_m2": 9.08, "asymmetry": 0.41, "Vzz_axis": "at 52° to the line to its nearest atom, an H", "isotope": "17O", "quadrupole_coupling_size_MHz": 5.62, "highest_NQR_line_MHz": 1.63}}}, "ground_state": {"method": "r²SCAN", "program": "dft", "energy_above_hull_meV_per_atom": 0, "magnetic_order": "none"}, "notes_on_the_results": {"notes": ["By Löwdin's projections, O1's p orbital along the axis of Vzz holds 1.48 electrons, and the two across it 1.80 each on average; O2's p orbital along the axis of Vzz holds 1.52 electrons, and the two across it 1.79 each on average; O4's p orbital along the axis of Vzz holds 1.53 electrons, and the two across it 1.78 each on average. These counts move charge from anions to cations, so they compare only between sites with like neighbours, and to about 0.03 electron. In our tests such counts followed large changes of a gradient, but not always those of about 10%.", "Where the asymmetry is near 1, Vzz's sign and axis say little."]}, "run_times": {"this_property": ["r²SCAN single point with electric field gradients (52 atoms, 81 k-points): 18 s on 16 vCPUs (AMD EPYC).", "r²SCAN single point (52 atoms, 81 k-points): 32 s on 16 vCPUs (AMD EPYC).", "Together these used 13 vCPU-minutes."]}}